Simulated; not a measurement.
{"formula": "Ag2GaAlSe4", "space_group": "I-4", "property": "lattice thermal conductivity", "of": {"temperature_K": 600}, "method": {"name": "the phonons' Boltzmann equation with three-phonon, four-phonon and isotope scattering, and wave-like tunnelling between branches, on forces from r²SCAN+rVV10", "program": "The DFT code, phono3py 4.13 and FourPhonon 1.3, with our own scripts for the force constants", "known_error": "In our tests near 300 K, some in PBEsol, crystals that were too anharmonic for this method or had imaginary modes came out at 0.3 to 4 times the measured value."}, "notes": ["Ga and Al are ordered here on sites with like surroundings, over which a real sample may mix them at random. The conductivity is the ordered model's. Scattering by disorder is left out, so the disordered alloy's may be several times lower, above all where it mixes unlike masses.", "An element's sites are numbered in the order in which the structure lists them.", "Wavevectors q are in the reciprocal axes of the conventional cell.", "The remaining notes are on the crystal's structure and ground state.", "r²SCAN+rVV10 puts Cu's and Ag's filled d levels too high, so such a compound's gap is typically 0.6 to 1.1 eV too narrow, and can close."], "caution": "Some of these results are doubtful; see the notes after them.", "structure": {"cell": {"a": 5.985, "c": 10.886}, "sites": [["Ag", "2a", 0, 0, 0], ["Ag", "2c", 0, 0.5, 0.25], ["Ga", "2b", 0, 0, 0.5], ["Al", "2d", 0, 0.5, 0.75], ["Se", "8g", 0.2163, 0.2509, 0.6259]], "relaxed_in": "r²SCAN+rVV10", "starting_structure": "a calculated one from the Open Quantum Materials Database"}, "values": {"conductivity_W_per_m_K": null}, "ground_state": {"method": "r²SCAN+rVV10", "program": "dft", "energy_above_hull_meV_per_atom": 1, "magnetic_order": "none"}, "notes_on_the_results": {"notes": ["The conductivity isn't settled, since in displacements as large as thermal motion's at 600 K the cubic forces are 30.3% of the harmonic ones, and we trust force constants of the lattice at rest only up to 30%. The fitted force constants give no imaginary phonon.", "Its phonons' widths are on average 12.4% of their frequencies, where we trust this perturbation theory only up to 8%. Without four-phonon scattering, whose calculated rates are unsure once they are so high, the mean width would be 7.7%. The solution itself came to 0.39 W/(m K), as a mean over directions. That and the figures below may be far off, and count as no values. In our tests, crystals that were too anharmonic mostly came out at 0.4 to 0.9 times their measured conductivities, but CuI at 4 times. The force constants were fitted to the forces in 178 randomly displaced supercells, with Born charges found by perturbation theory with r²SCAN.", "By direction, the solution came to 0.41 W/(m K) in the plane of a and b, and 0.35 along c.", "The heat capacity is 1.67 MJ/(m³ K). In displacements as large as classical thermal motion's, the cubic forces are 30% of the harmonic ones. The strongest bonds set that figure, which says little of a loosely held atom. Over all the modes, most of which carry little heat, the phonons' widths are on average 12.4% of their frequencies, and would be 7.7% without four-phonon scattering. Four-phonon collisions make 48% of the scattering of those that carry the heat.", "Half of the heat is carried by phonons below 38 cm⁻¹, and nine tenths below 132, in a spectrum that reaches 372 and whose widest gap runs from 259 to 342. Half is carried by free paths of over 1.5 nm, in modes that hold 2.7% of the heat capacity. Half is carried by phonons that are faster than 1.3 km/s, and half by those that live longer than 1.4 ps. These medians follow whichever modes still carry the heat, so more scattering can raise them.", "By frequency, in steps of 20 cm⁻¹ from zero, the shares of the heat are 21, 33, 17, 6, 9, 4, 2, 3, 1 and 1%, with 4% above 200. By branch, counted from the lowest at each wavevector, the first 6 carry 15, 17, 11, 9, 16 and 4%, and the other 18 together 28%.", "These are the 8 modes with the largest shares of the heat on this mesh of 1,210 wavevectors, each with its number of equivalent wavevectors, its frequency, speed and lifetime, and their joint share: branch 2 at q = (1/11, 0, 0), ×4, 9 cm⁻¹, 1.9 km/s, 19 ps, 4.1%; branch 1 at q = (1/11, 0, 1/5), ×8, 11 cm⁻¹, 1.3 km/s, 13 ps, 2.7%; branch 3 at q = (1/11, 0, 0), ×4, 20 cm⁻¹, 3.7 km/s, 2.9 ps, 2.5%; branch 5 at q = (1/11, 0, 1/5), ×8, 32 cm⁻¹, 2.9 km/s, 2.4 ps, 2.5%; branch 5 at q = (1/11, 1/11, 0), ×4, 29 cm⁻¹, 3.6 km/s, 3.3 ps, 2.3%; branch 5 at q = (1/11, 1/11, 1/5), ×8, 39 cm⁻¹, 3.0 km/s, 2.2 ps, 2.0%; branch 1 at q = (1/11, 1/11, 1/5), ×8, 13 cm⁻¹, 1.5 km/s, 7.3 ps, 1.6%; branch 1 at q = (1/11, 1/11, 0), ×4, 10 cm⁻¹, 1.4 km/s, 13 ps, 1.4%. The modes nearest Γ also stand for the longer waves that the mesh misses, so their shares, and those of the lowest frequencies, depend on the mesh. The four-phonon rates are sampled at random, so the lifetime and share of a mode that is scattered mostly that way can be far off.", "It would be 74% higher without four-phonon scattering, the same with one isotope of each element, and 1% lower by relaxation times, which treat every collision as resisting the flow. Tunnelling between modes gives 49% of it, or 0.19 W/(m K), which is left out of the shares of the heat above. Our own correction for the longest sound waves, which phono3py's mesh samples poorly, gives 4% of the conductivity. In grains of 100 nm, whose walls scatter every phonon, it is 0.38 W/(m K), or 97% as much. Of the heat in those grains, tunnelling aside, half is carried below 39 cm⁻¹ and nine tenths below 136, and the lowest three branches carry 41%. With the bulk crystal's tunnelling, the conductivity within such a grain is 0.40 W/(m K) along a, 0.40 along b and 0.34 along c. Tunnelling isn't calculated again for the mean values without four-phonon scattering, with one isotope of each element and in grains, but is held at 0.19 W/(m K).", "By the fitted force constants, the lowest optical mode at Γ is 22 cm⁻¹, moving the atoms mostly perpendicular to c, with 65% of its kinetic energy on Ag (33% on Ag2 and 32% on Ag1) and 32% on Se; and the lowest mode of the waves that double the cell, at the zone-boundary point q = (0, 0, 1), is 24 cm⁻¹, moving the atoms mostly perpendicular to c, with 67% of its kinetic energy on Ag (34% on Ag2 and 33% on Ag1) and 33% on Se. Under 40 cm⁻¹ the fit can be off by tens of cm⁻¹, and can hide a weak instability.", "At 600 K its phonons are strongly damped. Heat then also shifts their frequencies, which is left out, and can change the value by a third or more.", "A separate calculation of its harmonic spectrum, by frozen waves, found no imaginary mode at its own wavevectors."]}, "run_times": {"this_property": ["Drawing of randomly displaced supercells: 1 s on 4 vCPUs (AMD EPYC).", "r²SCAN+rVV10 single point, 144 runs: from 7 s (40 atoms, 6 k-points) to 26 s (40 atoms, 16 k-points) on 16 vCPUs (AMD EPYC), summing to 33 min.", "r²SCAN+rVV10 single point, 38 runs (24 atoms): from 17 s (9 k-points) to 29 s (12 k-points) on 4 vCPUs (AMD EPYC), summing to 15 min.", "r²SCAN DFPT permittivity and Born charges with their ground state (8 atoms, 128 k-points, further k-points of its own for the field's response): 2.1 min on 4 vCPUs (Intel Xeon 6975P-C).", "phono3py and FourPhonon, phonon Boltzmann transport with three-phonon scattering and randomly sampled four-phonon processes, after a fit of force constants to given forces (8 atoms, 1,210 three-phonon q-points): 2.7 min on 16 vCPUs (AMD EPYC).", "Together these used 11 vCPU-hours."]}}